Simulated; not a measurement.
{"formula": "Ba6Al5N", "space_group": "R-3c", "property": "relaxed structure and formation energy", "method": {"name": "r²SCAN", "program": "dft", "known_error": "On alloys and other crystals with few anions or none in our tests, it missed measured formation enthalpies by 0.05 eV per atom and volumes by 1.5% on average. Its competing phases and elements may have used any of our builds. Put on one zero, their energies agreed within 0.13 meV per atom in nine of ten, but about one magnetic run in fifty ended in another state."}, "notes": ["A learned potential took the relaxation's first steps, and DFT finished it. No distortion of lower symmetry was looked for, except any that an order of spins or orbitals brings, so the crystal may be unstable against one.", "The hull is built from a list of measured and predicted phases of these elements, in the same method. Most of those were relaxed by a learned potential and then loosely by DFT, which in a few left the potential's cell as it was.", "The states at the Fermi level are averaged over about 0.1 eV.", "A label such as Al1 counts that element's sites, in the structure's order.", "The formation energy is relative to bcc Ba, fcc Al and N₂ molecules.", "Our list of phases has no other structure of this formula, so none was compared."], "values": {"formation_energy_eV_per_atom": -0.403, "energy_above_hull_meV_per_atom": 44, "cohesive_energy_eV_per_atom": 3.32, "band_gap_eV": 0.0, "states_at_fermi_level_per_eV_per_atom": 0.53, "unenhanced_sommerfeld_coefficient_mJ_per_K2_per_mol_of_atoms": 1.24, "density_g_per_cm3": 4.02, "volume_Å3_per_atom": 33.51, "magnetic_order": "none", "dimensions_of_bonding": 3, "is_polar": false, "nearest_neighbours_Å": {"Al–Al": 2.72, "Ba–N": 2.75}, "neighbours": {"Ba": "1 N at 2.75 Å and 5 Al at 3.56 to 3.79 Å", "Al1": "3 Al at 2.72 Å and 3 Ba at 3.56 Å", "Al2": "4 Al (2 at 2.72 and 2 at 2.73 Å) and 6 Ba (2 at 3.58, 2 at 3.68 and 2 at 3.74 Å)", "N": "6 Ba at 2.75 Å [NBa₆ octahedron]"}, "shortest_distances_of_other_pairs_Å": {"Ba–Ba": 3.8}, "lowest_mixture_of_other_formulas": [{"formula": "Ba4Al5", "space_group": "P6_3/mmc", "share_of_atoms": 0.6, "formation_energy_eV_per_atom": -0.292, "structure_is_from": "the Materials Project"}, {"formula": "Ba", "share_of_atoms": 0.233}, {"formula": "AlN", "space_group": "P6_3mc", "share_of_atoms": 0.167, "formation_energy_eV_per_atom": -1.631, "structure_is_from": "the Materials Project"}], "energy_above_that_mixture_meV_per_atom": 44}, "structure": {"cell": {"a": 8.058, "c": 42.909}, "sites": [["Ba", "36f", 0.0121, 0.4469, 0.202], ["Al", "12c", 0, 0, 0.1985], ["Al", "18e", 0.8043, 0, 0.25], ["N", "6b", 0, 0, 0]], "relaxed_in": "r²SCAN", "before_relaxation": {"source": "a guess, made by putting other elements into another crystal's structure, and relaxing or resizing it with learned potentials", "space_group": "R-3c", "cell": {"a": 8.101, "c": 42.806}, "sites": [["Ba", "36f", 0.014, 0.4482, 0.2024], ["Al", "12c", 0, 0, 0.1983], ["Al", "18e", 0.8074, 0, 0.25], ["N", "6b", 0, 0, 0]]}}, "notes_on_the_results": {"notes": ["The relaxed crystal is itself among the listed phases, one built by analogy with a form of Ba₆Ga₅N.", "No moments survive from a start with parallel spins. The first, coarse run had moments, which died in the relaxation."]}, "run_times": {"relaxation_and_ground_state": ["The learned potential PET-MAD, first guess at the structure, which DFT may not use (24 atoms): 9 s on 4 vCPUs (Intel Xeon).", "r²SCAN single point, 2 runs (24 atoms): 14 s (49 k-points, light settings) and 22 s (16 k-points, spin-polarised) on 4 vCPUs (AMD EPYC).", "r²SCAN single point, 2 runs (24 atoms): 12 s (108 k-points) and 13 s (49 k-points, spin-polarised, light settings) on 16 vCPUs (AMD EPYC).", "r²SCAN relaxation, 2 runs (24 atoms, 50 k-points, spin-polarised, 5 steps): 58 to 60 s each on 16 vCPUs (AMD EPYC).", "r²SCAN single point with band energies (24 atoms, 64 k-points, bands at 35 k-points): 21 s on 16 vCPUs (AMD EPYC).", "Together these used 47 vCPU-minutes."]}}